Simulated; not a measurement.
{"property": "formation energy and charge levels of a defect in a 2D semiconductor or insulator", "host": "monolayer phosphorene (black phosphorus)", "formula": "P", "defect": "the atoms of OH on a site of P", "symbol": "OH_P", "series": ["Groups on a site of P, in monolayer phosphorene, with what is put in changing", "Monolayers with OH on the site of an atom, with the host changing"], "method": "Plane-wave PAW DFT in our DFT code, on a free-standing monolayer that repeats only in its plane, with no symmetry and no vibrations. r²SCAN+rVV10 made 104 rough relaxations in a cell of 48 sites at one k-point, from different sites, remade bonds, random moves and net spins, and from the lowest neutral shapes among 120 relaxations in the learned potential PET-MAD and in another. r²SCAN+rVV10 relaxed the lowest few at each charge in the main cell of 144 sites at Γ, and HSE06, which has no dispersion here, relaxed the lowest few of those, and each charge's shape at the next. r²SCAN+rVV10 also tried HSE06's lowest. rev-vdW-DF2 relaxed only r²SCAN+rVV10's lowest, or failing that HSE06's. Each of these three functionals has its own lattice, which is held. Forces were brought under 0.025 eV/Å. The charges from −2 to +2 were tried. The screened hybrid is a single point on HSE06's structure. It is r²SCAN with a share of exact exchange that follows the sheet's calculated screening, from 7% at short range to 100% at long range. Spin–orbit coupling is only in the values that name it, which are single points with any moment along the normal. Each listed charge's lowest state in the main cell was tested by our DFT code's search for lower electronic states. A charged cell is corrected to a lone defect by our own form of the dielectric-slab correction (after Komsa and others, Phys. Rev. X 4, 031044), with r²SCAN+rVV10's static polarisabilities and the far atoms' potentials.", "lab_check_and_known_error": "This kind missed its lab check for levels, sites and ionisation energies, and passed it for the type of doping. The levels were measured by tunnelling in Mo and W dichalcogenides on substrates, while these sheets are free, and are themselves uncertain by 0.1 to 0.35 eV. With spin–orbit shifts added, HSE06's one-electron levels missed 21 measured depths by 0.30 eV on average (14% of the gap, against a mark of 10%), mostly by being shallower, and ordered 87% of clearly different pairs rightly. Its charge transition levels missed 12 by 0.29 eV (15%), the screened hybrid's by 0.27 (14%), and both ordered only 55% rightly. HSE06 had the measured type of doping in 24 of 26 cases, and the site, shape or spin in 10 of 14, some of them measured on thicker crystals, and two hosts' ionisation energies missed by 3% on average. Before doubtful measurements were set aside those were 25 of 29, 10 of 15 and, for three hosts, 6%. No formation energy was checked against a measurement. In r²SCAN+rVV10, and mostly in Mo and W dichalcogenides, a cell about twice as large moved formation energies and levels by 0.02 eV on average (under 1% of the mean energy or gap), though a shallow carrier's can move by 0.2. In that functional VASP repeated 49 formation energies to 0.02 eV on average (0.7% of their mean size), and 99 levels to under 0.01 eV (0.3% of the gap). In 59 cases from across this kind, a search with three times the starts found an HSE06 state that was over 0.1 eV lower (4% of a typical gap) at 10 of 195 charges, by up to 0.85 eV, though at none in a Mo or W dichalcogenide.", "definitions": "A defect counts as named while its guests stay near their sites and no other atom leaves its own by most of a bond. Other defects of the same atoms, such as swaps, weren't searched in full. Charge transition levels are thermodynamic, between the lowest shapes and spins found at each charge, and include the weakly screened energy of charging a sheet in vacuum. Of the band gaps, only the screened hybrid's and G₀W₀'s have that energy too, so a level just beyond another method's edge (a negative depth) can be inside a free sheet's gap. The screened hybrid's depths can be a few tenths of an eV too large, as its gap is mostly wider than G₀W₀'s and lacks spin–orbit coupling. A substrate or a dielectric would narrow the gap, and make donors and acceptors shallower. A carrier spreads over the cell if its mean weight on the outer half of the atoms is over 60% of that on all. A charge that is only such a carrier isn't counted, and a method that doesn't hold a charge has no value for its levels. A defect that is positive at mid-gap acts as a donor, and one that is negative as an acceptor, while a neutral one may still be a deep trap. There two charges are given where a level lies within 0.1 eV, and a neutral defect's spread carrier counts as given up. The screening length is 2π times the in-plane polarisability. One-electron levels are Kohn–Sham eigenvalues above that method's valence band, aligned by the far atoms with no charge correction. They're among the ten bands on either side of the last filled one, less those that spread over the cell. Without spin or spin–orbit coupling each holds two electrons. HSE06's solid reservoirs have r²SCAN+rVV10's cells, which are scaled to its own minimum unless they hold layers, chains or molecules. In a limit that is rich in one of the host's elements, the monolayer sets the other's, and no further compound is considered. A method in which the monolayer is unstable against its elements has no such limits. Heights count from the bent sheet, and nearest atoms are in Å from the defect's middle, with z along the normal. Moments are Hirshfeld's. A small v is a vacancy.", "notes": ["In r²SCAN+rVV10 the level to the charge +2 lies well inside the valence band, and isn't listed.", "In r²SCAN+rVV10 the level to the charge +1 lies well inside the valence band, and isn't listed.", "In HSE06 the level to the charge -2 lies well inside the conduction band, and isn't listed."], "host_values": {"lattice_constants_Å": {"HSE06": [3.284, 4.583], "r²SCAN+rVV10": [3.288, 4.587], "rev-vdW-DF2": [3.309, 4.541]}, "bonds_in_HSE06_Å": {"P–P": [2.2, 2.23]}, "band_gap_eV": {"HSE06": 1.6, "screened hybrid": 2.15, "r²SCAN+rVV10": 1.03, "rev-vdW-DF2": 0.78, "r²SCAN+rVV10 with spin–orbit coupling": 1.03, "G₀W₀ from r²SCAN, on HSE06's structure": 2.18}, "valence_band_from_the_vacuum_eV": {"HSE06": -5.46, "screened hybrid": -5.76, "r²SCAN+rVV10": -5.2, "rev-vdW-DF2": -5.16, "r²SCAN+rVV10 with spin–orbit coupling": -5.2}, "static_screening_length_in_r²SCAN+rVV10_Å": 32.4}, "formation_energy_when_neutral_eV": {"from O₂ gas, H₂ gas and black P": {"HSE06": -1.41, "r²SCAN+rVV10": -1.58, "rev-vdW-DF2": -1.6}, "with P from the monolayer itself": {"HSE06": -1.4, "r²SCAN+rVV10": -1.49, "rev-vdW-DF2": -1.5}}, "charge_with_the_Fermi_level_at_mid_gap": {"HSE06": "0", "screened hybrid": "0", "r²SCAN+rVV10": "0", "rev-vdW-DF2": "0"}, "charges_stable_within_the_gap": {"HSE06": [0], "screened hybrid": [0]}, "charge_transition_levels": [{"transition": "(0/-1)", "caution": "Some of these results are doubtful; see the notes after them.", "from_the_vacuum_eV": {"HSE06": -3.31, "screened hybrid": -3.41, "r²SCAN+rVV10": -3.45, "rev-vdW-DF2": -3.51, "r²SCAN+rVV10 with spin–orbit coupling": -3.45}, "above_the_valence_band_eV": {"HSE06": 2.15, "screened hybrid": 2.35, "r²SCAN+rVV10": 1.75, "rev-vdW-DF2": 1.65, "r²SCAN+rVV10 with spin–orbit coupling": 1.75}, "below_the_conduction_band_eV": {"HSE06": -0.55, "screened hybrid": -0.2, "r²SCAN+rVV10": -0.71, "rev-vdW-DF2": -0.86, "r²SCAN+rVV10 with spin–orbit coupling": -0.71}, "notes_on_the_results": {"caution": ["In HSE06 at the charge 0 the group has parted, so this level includes breaking its bond. At the charge -1 the carrier is lower when spread over the cell in HSE06 and r²SCAN+rVV10, where a higher state that holds it is counted."]}}], "agreement_of_the_methods": "HSE06, r²SCAN+rVV10 and rev-vdW-DF2 agree on the sign of the formation energy from the elements, and span 0.19 eV, or 12% of the largest. HSE06, screened hybrid, r²SCAN+rVV10 and rev-vdW-DF2 agree on its charge at mid-gap. From the vacuum, the 4 functionals' (0/-1) levels span 0.20 eV, or 13% of HSE06's gap.", "states": [{"charge": 0, "method": "HSE06", "net_spin_μB": 0, "structure": "One O lies 0.68 Å inwards and 0.45 Å sideways from a site of P, with 2 P at 1.67 Å. From it, that site's other neighbours are 1 P at 3.28 Å. One H lies 0.56 Å outwards and 1.30 Å sideways from a site of P, with 1 P at 1.41 Å. Around a taken site of P, P–P has closed from 3.50 to 3.03 Å. The sheet bends by 0.3 Å across the cell.", "Bader_charges_e": ["O -1.55", "H -0.47"], "one_electron_levels_in_the_gap_eV": {"HSE06": [], "r²SCAN+rVV10 with spin–orbit coupling": []}, "nearest_atoms": ["O -0.64 -0.54 0.40", "H 0.64 0.54 1.75", "P 1.78 1.34 1.58", "P -1.73 0.64 0.84", "P -0.37 -1.28 -1.07", "P 3.17 -0.35 1.36", "P 1.50 1.80 -0.60", "P -3.53 -0.63 0.83", "P -1.77 1.82 -1.07", "P -1.87 -2.89 -1.17", "P 1.38 -2.60 -0.85", "P -1.90 -3.59 0.96"], "next_states_found": [{"higher_by_eV": {"HSE06": 0.19}, "net_spin_μB": 0, "structure": "One O lies 0.12 Å outwards and 0.96 Å sideways from a site of P, with 2 P at 1.68 Å. From it, that site's other neighbours are 1 P at 3.28 Å. One H lies 1.00 Å inwards and 0.68 Å sideways from a site of P, with 1 P at 1.42 Å. The sheet bends by 0.3 Å across the cell."}, {"higher_by_eV": {"HSE06": 1.49}, "net_spin_μB": 0, "structure": "One O lies 0.17 Å inwards and 0.94 Å sideways from a site of P, with 1 H at 0.97 Å and 1 P at 1.65 Å. From it, that site's other neighbours are 2 P at 3.14 Å. One H lies 0.12 Å outwards from a site of P, with 1 O at 0.97 Å. The sheet bends by 0.2 Å across the cell."}]}, {"charge": -1, "method": "HSE06", "net_spin_μB": 1, "structure": "One O lies 0.18 Å inwards and 0.86 Å sideways from a site of P, with 1 H at 1.00 Å and 1 P at 1.63 Å. From it, that site's other neighbours are 2 P at 3.05 and 3.09 Å. One H lies 0.08 Å outwards and 0.29 Å sideways from a site of P, with 1 O at 1.00 Å. The sheet bends by 0.3 Å across the cell.", "largest_moments_μB": ["P 0.50", "P 0.15", "P 0.06"], "Bader_charges_e": ["O -1.42", "H +0.57"], "one_electron_levels_in_the_gap_eV": {"HSE06": ["0.22: up, filled, 91% on P, 7% on H", "0.19: down, filled, 91% on P, 7% on H", "1.40: down, empty, 94% on P"], "r²SCAN+rVV10 with spin–orbit coupling": ["0.09: filled", "0.17: filled", "0.95: empty"]}, "charge_correction_eV": 0.6, "nearest_atoms": ["O -0.20 -0.44 1.10", "H 0.20 0.44 1.36", "P -0.11 -0.54 -0.53", "P 1.58 2.08 1.33", "P -1.84 2.13 1.32", "P -1.78 -2.81 1.21", "P -1.76 -1.96 -0.85", "P 3.13 0.52 1.27", "P 1.57 -2.79 1.21", "P 1.57 -1.94 -0.85", "P -3.32 0.49 1.24", "P 1.57 2.73 -0.75", "P -1.74 2.73 -0.77"], "next_states_found": [{"higher_by_eV": {"HSE06": 0.2}, "net_spin_μB": 1, "structure": "One O lies 0.49 Å outwards and 0.90 Å sideways from a site of P, with 1 P at 1.53 Å. From it, that site's other neighbours are 2 P at 2.46 and 3.33 Å. One H lies 0.89 Å inwards and 0.50 Å sideways from a site of P, with 1 P at 1.43 Å. The sheet bends by 0.2 Å across the cell."}]}], "lowest_neutral_shapes_of_the_search": [{"method": "r²SCAN+rVV10, roughly, in the small cell", "above_the_lowest_eV": 0.0, "net_spin_μB": 0, "structure": "One O lies 0.72 Å inwards and 0.41 Å sideways from a site of P, with 2 P at 1.67 Å. From it, that site's other neighbours are 1 P at 3.25 Å. One H lies 0.55 Å outwards and 1.30 Å sideways from a site of P, with 1 P at 1.41 Å. Around a taken site of P, P–P has closed from 3.51 to 3.05 Å. The sheet bends by 0.2 Å across the cell."}, {"method": "r²SCAN+rVV10, roughly, in the small cell", "above_the_lowest_eV": 0.22, "net_spin_μB": 0, "structure": "One O lies 0.17 Å outwards and 1.04 Å sideways from a site of P, with 2 P at 1.68 Å. From it, that site's other neighbours are 1 P at 3.27 Å. One H lies 0.89 Å inwards and 0.73 Å sideways from a site of P, with 1 P at 1.42 Å."}, {"method": "r²SCAN+rVV10, roughly, in the small cell", "above_the_lowest_eV": 1.32, "net_spin_μB": 0, "structure": "One O lies 0.28 Å inwards and 0.66 Å sideways from a site of P, with 1 H at 0.98 Å and 1 P at 1.65 Å. From it, that site's other neighbours are 2 P at 2.93 Å. One H lies 0.34 Å beyond the sheet's outer plane of atoms, leaning from its nearest atom, with 1 O at 0.98 Å."}, {"method": "r²SCAN+rVV10, roughly, in the small cell", "above_the_lowest_eV": 1.32, "net_spin_μB": 0, "structure": "One O lies 0.77 Å inwards and 0.41 Å sideways from a site of P, with 1 H at 0.97 Å and 1 P at 1.66 Å. From it, that site's other neighbours are 2 P at 2.88 Å. One H lies 1.04 Å sideways from a site of P, with 1 O at 0.97 Å."}], "run_times": ["r²SCAN+rVV10 single point in our DFT code (48 atoms): 12 s on 4 vCPUs (AMD EPYC).", "r²SCAN+rVV10 rough relaxations of the search, up to eight in turn, in our DFT code, 21 runs (49 atoms): 82 to 1,531 s each on 4 vCPUs (AMD EPYC, Intel Xeon).", "relaxations with a learned potential, and not DFT (49 atoms): 17 s on one shared H100.", "relaxations with the learned potential PET-MAD, and not DFT (49 atoms): 164 s on 16 vCPUs (AMD EPYC).", "r²SCAN+rVV10 single point in our DFT code, 5 runs (144 to 145 atoms): 41 to 107 s each on 16 vCPUs (AMD EPYC).", "r²SCAN+rVV10 relaxation in our DFT code, 18 runs (145 atoms): 107 to 831 s each on 16 vCPUs (AMD EPYC, Intel Xeon).", "HSE06 single point in our DFT code (144 atoms): 12 s on one H200.", "HSE06 relaxation in our DFT code (145 atoms): 15 s on one H100.", "HSE06 relaxation in our DFT code, 4 runs (145 atoms): 16 to 34 s each on one H200.", "HSE06 relaxation in our DFT code, 7 runs (145 atoms): 291 to 1,962 s each on 16 vCPUs (AMD EPYC, Intel Xeon).", "HSE06 search for a lower electronic state in our DFT code (145 atoms): 41 s on one H200.", "r²SCAN+rVV10 search for a lower electronic state in our DFT code, 3 runs (145 atoms): 192 to 370 s each on 16 vCPUs (AMD EPYC, Intel Xeon).", "screened hybrid single point in our DFT code (144 atoms): 36 s on one H200.", "screened hybrid single point with a search for a lower electronic state in our DFT code (145 atoms): 48 s on one H200.", "rev-vdW-DF2 single point in our DFT code (144 atoms): 42 s on 16 vCPUs (AMD EPYC).", "rev-vdW-DF2 relaxation with a search for a lower electronic state in our DFT code, 3 runs (145 atoms): 129 to 676 s each on 16 vCPUs (AMD EPYC, Intel Xeon).", "r²SCAN+rVV10 spin–orbit single point in our DFT code (144 atoms): 17 s on one H200.", "r²SCAN+rVV10 spin–orbit single point with a search for a lower electronic state in our DFT code (145 atoms): 12 s on one H200.", "HSE06 search for a lower electronic state in our DFT code, 2 runs (145 atoms): 761 to 991 s each on 32 vCPUs (AMD EPYC, Intel Xeon).", "screened hybrid single point with a search for a lower electronic state in our DFT code, 2 runs (145 atoms): 66 to 148 s each on one H100.", "r²SCAN+rVV10 spin–orbit single point with a search for a lower electronic state in our DFT code (145 atoms): 635 s on 32 vCPUs (Intel Xeon).", "r²SCAN+rVV10 spin–orbit single point with a search for a lower electronic state in our DFT code (145 atoms): 16 s on one H100."]}